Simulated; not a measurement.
{"formula": "Al6C3N2", "space_group": "R-3m", "property": "orbital make-up of the electronic states", "method": {"name": "r²SCAN, with Löwdin's projections of the states", "program": "our DFT code", "known_error": "In our tests on 61 crystals, our DFT code and VASP agreed within 0.05 eV on a centre and 1 point on a share nine times in ten, but another choice of orbitals often changes a share by 10 to 60% of itself, and typically moves a centre by 0.1 eV, or by 0.3 for an early metal's d and 0.7 for a metal's p."}, "notes": ["Our DFT code projects the states on free atoms' orbitals, made orthogonal by Löwdin's method, and our own script averages over energy, so counts and shares are approximate.", "A shell's centre is the mean energy of the middle 80% of its filled states, over all its element's atoms, and its marks are the means around their 10% and 90% points. Its count includes its share of the bonds, so a formally empty shell has one too.", "Energies are from the Fermi level, and states are counted down to −12 eV. A shell may have gaps between its marks, so its centre is a mean and needn't be a level. Weight in a distant band can pull a mark far out, and the centre too.", "Densities of states are of both spins, and are converged to about 5%, except beside narrow peaks and in dips. Those at the Fermi level are averaged over about 0.1 eV, so beside a steep edge they take in its tail.", "The rest of the states lies in shells that aren't named, such as most elements' outer s, or in no orbital, as between the atoms."], "caution": "Some of these results are doubtful; see the notes after them.", "structure": {"cell": {"a": 3.256, "c": 40.255}, "sites": [["Al", "6c", 0, 0, 0.0873], ["Al", "6c", 0, 0, 0.1893], ["Al", "6c", 0, 0, 0.3087], ["C", "3a", 0, 0, 0], ["C", "6c", 0, 0, 0.1349], ["N", "6c", 0, 0, 0.2637]], "relaxed_in": "r²SCAN", "starting_structure": "a measured one from the Crystallography Open Database"}, "values": {"filled_shells": {"Al 3p": {"electrons_per_atom": 1.1, "centre_eV": -5.71, "lower_mark_eV": -10.9, "upper_mark_eV": -1.9}, "C 2p": {"electrons_per_atom": 4.0, "centre_eV": -3.61, "lower_mark_eV": -7.3, "upper_mark_eV": -1.0}, "N 2p": {"electrons_per_atom": 4.5, "centre_eV": -5.14, "lower_mark_eV": -7.3, "upper_mark_eV": -3.4}}, "states_at_the_fermi_level_per_eV_per_atom": 0.05, "mean_states_per_eV_per_atom_in_ranges_from_the_fermi_level": {"−1.5 to 0 eV": 0.16, "−0.3 to 0 eV": 0.08, "0 to 0.3 eV": 0.034, "0 to 1.5 eV": 0.056}, "shares_at_the_fermi_level_percent": {"C 2p": 67, "Al 3p": 17, "N 2p": 2, "the rest": 14}, "states_at_the_fermi_level_per_eV_per_atom_of_its_element": {"Al 3p": 0.016, "C 2p": 0.12, "N 2p": 0.005}}, "ground_state": {"method": "r²SCAN", "program": "our DFT code", "energy_above_hull_meV_per_atom": 101, "magnetic_order": "none"}, "notes_on_the_results": {"notes": ["What a shell has below the lowest energy that is counted, as in the 2s bands of N, O and F, is left out, so its count can be short. That limit may run through a band here, so the marks and centres of Al 3p may depend on it.", "Within 1.5 eV of the Fermi level the density of states, per eV and atom and averaged over about 0.1 eV, is highest (0.32) at the lower end of that range. Within 1.5 eV of the Fermi level it is lowest (0.035) at +0.10 eV.", "The remaining notes are on the crystal's structure and ground state.", "The ground state's bands, in r²SCAN, touch or overlap only slightly, and that functional can close a real gap."]}, "run_times": {"this_property": ["Our DFT code, r²SCAN single point with density of states (11 atoms, 13×13×13 k-mesh, 23×23×23 k-mesh for the density of states): 19 s on 16 vCPUs (AMD EPYC)."]}}